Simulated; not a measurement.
{"formula": "Sc5Mg4Rh", "space_group": "P4/mmm", "property": "magnetic ground state among collinear orders", "method": {"name": "r²SCAN", "program": "dft", "known_error": "On metals with no moment on V to Ni or in an f shell in our tests, it told rightly whether a magnet has a net moment or is an antiferromagnet in 4 of 7, gave moments to 7 of 18 that have no magnetic order, and made weak magnets' moments several times too large. Its competing phases and elements may have used any of our builds. Put on one zero, their energies agreed within 0.13 meV per atom in nine of ten, but about one magnetic run in fifty ended in another state."}, "notes": ["The moments are spins alone, and a site's is that within a sphere whose radius is about 0.4 of its atom's shortest bond.", "A label such as Sc1 counts that element's sites, in the structure's order.", "The polarisation is averaged over about 0.1 eV."], "caution": "Some of these results are doubtful; see the notes after them.", "values": {"magnetic_order": "ferrimagnetic", "kind_of_order_is_decided_in_this_method": false, "net_moment_μB_per_formula_unit": 0.42, "magnetisation_T": 0.023, "site_moments_μB": {"Sc1": -0.32, "Sc2": 0.29}, "spin_polarisation_at_fermi_level_percent": 6, "list_of_orders": [{"order": "spins opposed in none of the Sc1–Sc1 pairs at 3.36 Å, all of the Sc1–Sc2 pairs at 4.08 Å and all of the Sc2–Sc2 pairs at 11.27 Å", "energy_meV_per_magnetic_atom": -1.3}, {"order": "the ground state's order (spins opposed in none of the Sc1–Sc1 pairs at 3.36 Å, all of the Sc1–Sc2 pairs at 4.08 Å and none of the Sc2–Sc2 pairs at 11.27 Å)", "energy_meV_per_magnetic_atom": -0.9}, {"order": "spins opposed in none of the Sc1–Sc1 pairs at 3.36 Å, none of the Sc1–Sc2 pairs at 4.08 Å and all of the Sc2–Sc2 pairs at 11.27 Å", "energy_meV_per_magnetic_atom": -0.4}, {"order": "parallel spins", "energy_meV_per_magnetic_atom": 0}]}, "structure": {"cell": {"a": 3.356, "c": 19.425}, "sites": [["Sc", "1a", 0, 0, 0], ["Sc", "2g", 0, 0, 0.21], ["Sc", "2g", 0, 0, 0.4223], ["Mg", "2h", 0.5, 0.5, 0.1049], ["Mg", "2h", 0.5, 0.5, 0.3141], ["Rh", "1d", 0.5, 0.5, 0.5]], "relaxed_in": "r²SCAN", "starting_structure": "a calculated one from the Alexandria database"}, "ground_state": {"method": "r²SCAN", "program": "dft", "energy_above_hull_meV_per_atom": 17}, "notes_on_the_results": {"notes": ["By their coarse meshes of k-points, the list's energies can be several meV off.", "The magnetic order is undecided, since the lowest states are too close to rank with confidence. One of them has opposed spins and no net moment, and the values are for another. Spins are parallel out to 3.36 Å, and opposed in all of the Sc1–Sc2 pairs at 4.08 Å and in none of the Sc1–Sc1 pairs at 4.75 Å. DFT often gives a metal weak moments that the real one lacks, so this one's may not be real.", "This is the lowest state found from 20 collinear starts. The list's distances and energies, per magnetic atom, are from rougher runs with fewer k-points, on the structure relaxed from parallel spins. With the full k-points, and relaxed only where that promised a gain, this state lies 0.2 meV per magnetic atom below parallel spins. Relaxing this order promised next to no gain, so its structure is the one to which the parallel start relaxed. The order that is lowest in the list ends 0.1 meV per magnetic atom above this one. The list leaves out further states, from −0.2 up. The atoms that count as magnetic here are 3/5 of the Sc."]}}